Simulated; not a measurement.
{"formula": "CaZn2TeO6", "space_group": "R3", "property": "Pockels effect", "method": {"name": "r²SCAN perturbation theory for χ⁽²⁾, the Raman tensors, the Born charges and the vibrations at Γ, in a clamped cell at 0 K and at low optical frequency", "program": "The DFT code, with our own scripts for combining those by Veithen, Gonze and Ghosez's formula", "known_error": "In our tests on ten bulk crystals with gaps over 1.5 eV in r²SCAN, a main entry was typically 16% from the measured one and 0.6 to 1.3 times it, but three or four times off against films of AlN and GaN, and other entries were rougher."}, "notes": ["r is in Voigt's notation, with x along a and z along c. Symmetry gives the entries that aren't listed, and all change sign in the inverted crystal.", "Each largest value is over all polarisations of the light and directions of the field. The field's sense, which isn't given, is the one that makes r positive, and its parts' signs follow that.", "A field E changes the refractive index n by −n³rE/2.", "r²SCAN can make the gap of an oxide of Zn far too narrow and the electrons' response too large, as in our tests it made ZnO's d₃₃ three times what Zu et al. (arXiv:2304.14532) measured.", "The values leave out spin–orbit coupling.", "The remaining notes are on the crystal's structure and ground state.", "The gap in r²SCAN is typically 20 to 30% too narrow, by our tests."], "structure": {"cell": {"a": 5.33, "c": 14.398}, "sites": [["Ca", "3a", 0, 0, 0], ["Zn", "3a", 0, 0, 0.217], ["Zn", "3a", 0, 0, 0.7251], ["Te", "3a", 0, 0, 0.5113], ["O", "9b", 0.0284, 0.3514, 0.1081], ["O", "9b", 0.0636, 0.6894, 0.2626]], "relaxed_in": "r²SCAN", "starting_structure": "a calculated one from the Alexandria database"}, "values": {"largest_r_pm_per_V": 2.68, "largest_n3r_pm_per_V": 19.6, "largest_n3r_over_the_permittivity_along_the_field_pm_per_V": 1.23, "of_the_largest_r": {"light_polarised": "at θ = 37° from z and φ = 45° from x", "field": "at θ = 29° from z and φ = 58° from x", "electrons_part_pm_per_V": 0.42, "ions_part_pm_per_V": 2.26, "clamped_permittivity_along_the_field": 20.8, "vibrations_that_give_most": [{"frequency_cm-1": 110, "part_pm_per_V": 1.83, "kinetic_energy": "70% on Zn and 23% on O"}]}, "of_the_largest_n3r_over_the_permittivity": {"light_polarised": "at θ = 53° from z and φ = 45° from x", "field": "at θ = 68° from z and φ = 58° from x", "refractive_index": 1.951, "r_pm_per_V": 2.2, "electrons_part_pm_per_V": 0.59, "ions_part_pm_per_V": 1.61, "clamped_permittivity_along_the_field": 13.3, "vibrations_that_give_most": [{"frequency_cm-1": 124, "part_pm_per_V": 0.58, "kinetic_energy": "59% on Zn and 39% on O"}, {"frequency_cm-1": 110, "part_pm_per_V": 0.57, "kinetic_energy": "70% on Zn and 23% on O"}]}, "r_pm_per_V": {"r33": 2.61, "r13": 1.85, "r51": 1.06, "r11": -0.62, "r22": -0.39, "r41": -0.24}, "electrons_parts_pm_per_V": {"r33": 0.13, "r13": 0.37, "r51": 0.39, "r11": -0.27, "r22": -0.03, "r41": 0.0}, "ions_parts_pm_per_V": {"r33": 2.48, "r13": 1.48, "r51": 0.67, "r11": -0.35, "r22": -0.36, "r41": -0.24}, "refractive_indices_for_light_polarised": {"across c": 1.966, "along c": 1.925}}, "ground_state": {"method": "r²SCAN", "program": "dft", "energy_above_hull_meV_per_atom": 67, "magnetic_order": "none"}, "notes_on_the_results": {"notes": ["The electrons' response keeps r²SCAN's own gap, which is about 2.7 eV on its k-mesh, though a mesh can miss the band edges. The cell is clamped, as above its acoustic resonances, so the part that a piezoelectric strain adds is left out.", "The product n³r is largest for about the same light and field as r."]}, "run_times": {"this_property": ["r²SCAN DFPT Raman tensors and χ⁽²⁾ with their ground state (10 atoms, 5×5×5 k-mesh, further k-points of its own for the field's response): 21 s on 16 vCPUs (AMD EPYC).", "r²SCAN DFPT Γ-point phonons, permittivity and Born charges with their ground state (10 atoms, 5×5×5 k-mesh, further k-points of its own for the field's response): 47 s on 16 vCPUs (Intel Xeon).", "Together these used 18 vCPU-minutes."]}}